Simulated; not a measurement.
{"formula": "UNiAl", "space_group": "P-62m", "property": "surface energy and work function", "of": {"face": "(1 0 -1 0)", "terminations": ["U, with Ni at 0.56 Å beneath it as cut", "U, with Ni at 0.56 Å beneath it as cut"]}, "method": {"name": "r²SCAN on a slab", "program": "dft", "known_error": "In our r²SCAN tests on four faces of Fe and Ni, work functions were 0.25 to 1.0 eV too low, and Fe's mean surface energy matched measurement; other magnets' are untested."}, "notes": ["The slab was started in the crystal's magnetic order, and no other was tried at the face.", "Its f electrons can settle in other orbitals than the crystal's, which isn't checked directly. In our tests that moved a metal's surface energy by about 0.1 J/m², and made an oxide's far too high.", "The surface stress is rough: in our test on one face of a metal, it went from 0.8 to 1.9 N/m with the mesh and the thickness.", "The moments are sizes, for each element's outermost atoms, however deep those lie. Each is within a sphere whose radius is about 0.4 of its atom's shortest bond, so a change in that bond at the face changes the value by that alone.", "The slab's two sides end in the same planes, but their atoms may lie differently, so its energy and stress are their means, and any pair of numbers has one for each.", "The slab is bare and stoichiometric. A learned potential (PET-OMat) chose its cut and starting positions, from which r²SCAN relaxed it, with its middle held. A reconstruction may have been missed, and no other thickness was tried.", "The values leave out spin–orbit coupling.", "The remaining notes are on the crystal's structure and ground state.", "A partly filled 5f shell has several states in r²SCAN, and a calculation can end in one that is up to 0.1 eV per atom above the lowest, with another gap and another ranking of the magnetic orders. In our tests, r²SCAN's volumes for metals with moments on uranium ran from 4% too small to 7% too large.", "DFT can miss strong correlation in the 5f bands of uranium, so the real states at the Fermi level may be quite different.", "r²SCAN can give a metal moments that are too large, or that the real one lacks, and can choose the wrong order."], "caution": "Some of these results are doubtful; see the notes after them.", "values": {"mean_surface_energy_J_per_m2": 1.64, "work_function_eV": [2.91, 2.89], "mean_tensile_surface_stress_averaged_over_directions_N_per_m": 1.6, "outer_atoms_move_out_from_slab_middle_A": [{"U": -0.15}, {"U": -0.14}], "moment_within_spheres_of_topmost_atoms_μB": [{"U": 2.52}, {"U": 2.54}], "their_moment_within_spheres_in_the_crystal_μB": [{"U": 1.86}, {"U": 1.95}]}, "structure": {"cell": {"a": 6.767, "c": 3.985}, "sites": [["U", "3f", 0.4289, 0, 0], ["Ni", "1a", 0, 0, 0], ["Ni", "2d", "1/3", "2/3", 0.5], ["Al", "3g", 0.7688, 0, 0.5]], "relaxed_in": "r²SCAN", "starting_structure": "a calculated one from the Materials Project", "slab": {"atoms": 36, "thickness_A": 11.7, "surface_cell": {"a": 7.85, "b": 7.85, "gamma": 61.0}}}, "ground_state": {"method": "r²SCAN", "program": "dft", "energy_above_hull_meV_per_atom": 77, "magnetic_order": "antiferromagnetic"}, "notes_on_the_results": {"notes": ["Those differ slightly, which adds to the error of any difference between the runs, and can by itself fail a check.", "The cut breaks 14.8 U–Al (3.04 Å), 14.8 U–Ni (2.83 Å), 14.8 U–U (3.48 to 3.49 Å) and 7.4 Ni–Al (2.66 to 2.68 Å) bonds per nm², for the two new faces together.", "Another cut of this face gives 1.69 J/m², as the mean of its two sides.", "The remaining notes are on the crystal's structure and ground state.", "The ground state's moments on uranium are the spins alone, without the orbital moments that spin–orbit coupling brings. The real moments on uranium, and their order, may be quite different, and in many such metals they vanish.", "In its magnetic order, a distortion strains the crystal by up to 0.2% and shifts atoms by up to 0.01 Å, which is averaged out in the structure that is given.", "Spin–orbit coupling takes the ground state's density of states at the Fermi level from 0.52 to 0.71 per eV per atom. So large a change may come from a sharp peak, and is then unreliable."]}, "run_times": {"this_property": ["The learned potential PET-OMat, first guess at the structure, which DFT may not use (18 atoms): 10 s on 4 vCPUs (AMD EPYC).", "The learned potential PET-OMat, screening and relaxations of candidate slabs, 4 runs: from 37 s (at most 96 atoms, 1 face) to 2.8 min (at most 96 atoms, 9 faces) on 16 vCPUs (AMD EPYC), summing to 6.3 min.", "r²SCAN relaxation in a fixed cell, with its SCF unconverged, 3 runs (spin-polarised, cell with vacuum): from 22 min (36 atoms, 25 k-points) to 1.9 h (54 atoms, 24 k-points) on 16 vCPUs (Intel Xeon), summing to 3.2 h.", "r²SCAN relaxation in a fixed cell (36 atoms, 25 k-points, spin-polarised, cell with vacuum, 9 steps): 4.6 h on 32 vCPUs (Intel Xeon).", "r²SCAN single point, 5 runs (spin-polarised): from 4.4 min (18 atoms, 637 k-points) to 9.4 min (36 atoms, 49 k-points, cell with vacuum) on 16 vCPUs (Intel Xeon), summing to 32 min.", "r²SCAN relaxation in a fixed cell, 2 runs (36 atoms, 25 k-points, spin-polarised, cell with vacuum): 3.4 min (6 steps) and 14 min (5 steps) on 16 vCPUs.", "r²SCAN relaxation in a fixed cell, out of memory (54 atoms, 24 k-points, spin-polarised, cell with vacuum): 6 s on 32 vCPUs (Intel Xeon).", "Together these used 211 vCPU-hours.", "These runs were for 4 cuts of its faces together."]}}